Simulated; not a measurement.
{"formula": "TlCuPO4", "space_group": "C2/c", "property": "altermagnetism and spin splitting", "method": {"name": "r²SCAN+U (U = 3 eV on Cu)", "program": "dft", "known_error": "Its classing of a given order agreed with a second analysis for all 137 antiferromagnets in our tests, so it is as sure as the calculated order and structure."}, "notes": ["The values leave out spin–orbit coupling.", "The remaining notes are on the crystal's structure and ground state.", "In our tests on ten oxides and oxychlorides of divalent Cu, the gap in r²SCAN with a U missed measured ones by 0.4 eV on average, and was from 1.0 too narrow to 0.4 too wide.", "r²SCAN+U can choose the wrong magnetic order, or give one to a crystal that really has none.", "Where Cu is beyond divalent, the gap and the moments can be false: r²SCAN with a U gave both to LaCuO₃, whose films are paramagnetic metals (Wang et al., arXiv:2504.07369, 2025)."], "structure": {"cell": {"a": 6.736, "b": 6.96, "c": 17.918, "beta": 93.41}, "sites": [["Tl", "8f", 0.0078, 0.2054, 0.4381], ["Cu", "8f", 0.2484, 0.0771, 0.7494], ["P", "8f", 0.0317, 0.3275, 0.8539], ["O", "8f", 0.0913, 0.1429, 0.6603], ["O", "8f", 0.0919, 0.4875, 0.1618], ["O", "8f", 0.1258, 0.333, 0.9325], ["O", "8f", 0.1994, 0.3268, 0.7951]], "relaxed_in": "r²SCAN+U (U = 3 eV on Cu)", "starting_structure": "a calculated one from the Materials Project"}, "values": {"is_altermagnet": false, "largest_spin_moment_within_a_sphere_μB": 0.7, "best_other_order_less_best_altermagnet_meV_per_magnetic_atom": 0.0}, "ground_state": {"method": "r²SCAN+U", "program": "dft", "energy_above_hull_meV_per_atom": 0, "magnetic_order": "antiferromagnetic"}, "notes_on_the_results": {"notes": ["In the calculated order, spins are opposed in all of the Cu–Cu pairs at 3.35 Å and in all at 3.39 Å. The real crystal's pattern can be another.", "It isn't an altermagnet, since an inversion takes one spin's atoms to the other's, which makes the two spins' bands the same at every k-point. Of the orders that were searched, the best altermagnet lies within 0.5 meV per Cu of it, which is too close to rank. The two oppose about the same shares of the near pairs of spins, so a list of orders by those shares may show them as one."]}}